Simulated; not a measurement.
{"formula": "Hf8C5N3", "space_group": "R-3m", "property": "Raman spectrum", "method": {"name": "harmonic modes at Γ, from force constants by perturbation theory in r²SCAN", "program": "The DFT code, with our own scripts for the modes and their symmetries", "known_error": "In our tests on 8 metals, half of 23 measured Raman lines were met within 2.1%, but three were 13 to 15% off."}, "notes": ["The lines' areas aren't calculated.", "The k-points can move a metal's low modes far: in our tests a denser mesh raised one by half in one metal, and made a large imaginary one real in another.", "The values leave out spin–orbit coupling."], "caution": "Some of these results are doubtful; see the notes after them.", "structure": {"cell": {"a": 6.505, "c": 15.935}, "sites": [["Hf", "6c", 0, 0, 0.2484], ["Hf", "18h", 0.166, 0.834, 0.084], ["C", "3a", 0, 0, 0], ["C", "3b", 0, 0, 0.5], ["C", "9d", 0.5, 0, 0.5], ["N", "9e", 0.5, 0, 0]], "relaxed_in": "r²SCAN", "starting_structure": "a guess, made by putting other elements into another crystal's structure, and relaxing or resizing it with learned potentials"}, "values": {"lines_allowed_by_symmetry": 7, "strongest_line_cm-1": null, "strongest_line_percent_of_area": null, "strongest_line_efficiency_1e-9_per_cm_per_sr": null, "total_efficiency_1e-9_per_cm_per_sr": null, "lines": [{"frequency_cm-1": 120, "symmetry": "Eg", "kinetic_energy_and_motion": "Hf 100%"}, {"frequency_cm-1": 122, "symmetry": "Eg", "kinetic_energy_and_motion": "Hf 100%"}, {"frequency_cm-1": 125, "symmetry": "A1g", "kinetic_energy_and_motion": "Hf 100%"}, {"frequency_cm-1": 134, "symmetry": "Eg", "kinetic_energy_and_motion": "Hf 100%"}, {"frequency_cm-1": 236, "symmetry": "A1g", "kinetic_energy_and_motion": "Hf 100%"}, {"frequency_cm-1": 236, "symmetry": "Eg", "kinetic_energy_and_motion": "Hf 100%"}, {"frequency_cm-1": 238, "symmetry": "A1g", "kinetic_energy_and_motion": "Hf 100%"}], "optical_modes_by_where_symmetry_allows_them": {"Raman": "3A1g + 4Eg", "infrared": "8A2u + 11Eu", "neither Raman nor infrared": "3A1u + A2g"}}, "ground_state": {"method": "r²SCAN", "program": "dft", "energy_above_hull_meV_per_atom": 5, "magnetic_order": "none"}, "notes_on_the_results": {"notes": ["In r²SCAN the crystal has no gap, so any laser would be in resonance.", "A separate calculation of its harmonic spectrum, by frozen waves, found no imaginary mode at its own wavevectors."]}, "run_times": {"this_property": ["r²SCAN DFPT Γ-point phonons with their ground state (16 atoms, 8×8×8 k-mesh): 2.0 h on 16 vCPUs (Intel Xeon)."]}}